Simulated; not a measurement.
{"formula": "Na3Cd2UO6", "space_group": "C2/m", "property": "refractive index and optical absorption", "method": {"name": "r²SCAN+U by independent particles, moved to HSE06's gap, without excitons, local fields, phonons or spin–orbit coupling", "program": "dft", "known_error": "We have no test on magnets, and in our tests on 54 other crystals with direct gaps over 1.2 eV, it missed the refractive index measured below the gap by 3% on average."}, "notes": ["In a magnet one shift for all transitions is crude, and those within an ion's own shell, which colour many such crystals, are missing. With uranium, spin–orbit coupling could lower the edge by anything from almost nothing to about 1.2 eV, and no value from this spectrum is corrected for that. If p, d or f levels of uranium form a band edge, spin–orbit coupling mixes them, which can brighten a weak or forbidden transition, though not one that parity forbids, and can shrink the spread between polarisations. r²SCAN+U misplaces the f levels of uranium, so the transitions from or to them are unreliable.", "Spin–orbit coupling, which is left out, splits a partly filled f shell, and may change the gap and this spectrum markedly.", "The onsets share the error of HSE06's gap. We have no test on such magnets, and in our tests on four magnetic dioxides of actinides HSE06 missed the measured gap by 0.3 eV on average.", "The remaining notes are on the crystal's structure and ground state.", "The ground state's moments on uranium are the spins alone, without the orbital moments that spin–orbit coupling brings. The real moments on uranium, and their order, may be quite different, or they may vanish.", "In our tests on UO₂, CeO₂ and CeF₃, the gap in r²SCAN+U was about 1 to 3 eV too narrow (against the measured gaps in Chen and Kaltsoyannis, J. Phys. Chem. C 126, 11426, 2022; Lukens et al., Chemical Science, 2023; and Itoh et al., Journal of Luminescence, 2009).", "With spin–orbit coupling a gap in r²SCAN+U is usually too narrow, so it needn't be nearer the real one than the gap without.", "r²SCAN+U can choose the wrong magnetic order, or give one to a crystal that really has none."], "caution": "The crystal's structure or ground state is in some doubt; see the notes after the results.", "structure": {"cell": {"a": 5.765, "b": 9.976, "c": 5.862, "beta": 109.18}, "sites": [["Na", "2a", 0, 0, 0], ["Na", "4g", 0, 0.3248, 0], ["Cd", "4h", 0, 0.1666, 0.5], ["U", "2d", 0, 0.5, 0.5], ["O", "4i", 0.2651, 0, 0.7224], ["O", "8j", 0.2309, 0.3442, 0.7262]], "relaxed_in": "r²SCAN+U (U = 1 eV on uranium)", "starting_structure": "a calculated one from the Alexandria database"}, "values": {"refractive_index_at_long_wavelengths": 1.92, "electronic_permittivity": 3.69, "refractive_index_at_589_nm": 1.96, "refractive_index_at_589_nm_by_polarisation": {"nearly perpendicular to the ab plane": 1.91, "along b": 1.99, "at 3° from a": 1.99}, "birefringence_at_long_wavelengths": 0.075, "birefringence_at_589_nm": 0.082, "abbe_number": 30, "onset_of_direct_absorption_at_1_per_μm_eV": 4.65, "onset_above_band_gap_eV": 1.69, "onset_of_direct_absorption_at_10_per_μm_eV": 5.17, "direct_absorption_at_589_nm_per_μm": 0, "efficiency_of_an_ideal_solar_cell_0.5_μm_thick_by_direct_absorption_percent": 0.0}, "ground_state": {"method": "r²SCAN+U", "program": "dft", "energy_above_hull_meV_per_atom": 1, "magnetic_order": "ferromagnetic", "kind_of_order_is_decided_in_this_method": false}, "notes_on_the_results": {"notes": ["Every transition is moved up by 1.01 eV, which makes the least direct gap 2.98 eV, as in HSE06. That is also its band gap, to within 0.02 eV.", "The transition across r²SCAN+U's least direct gap, at Γ, is forbidden or nearly so: its Kane energy 2|p|²/m is under 0.01 eV. The first transition at that point whose mean Kane energy is 1 eV or more lies 2.41 eV higher.", "Direct absorption that is under 1 per μm, but can still matter in a thick piece, begins at the least direct gap of 2.98 eV.", "Some polarisation reaches 1 per μm at 4.58 eV, and at 4.95 eV all of them do, a spread of 0.37 eV. The first polarisation lies at 9° from a and the last nearly perpendicular to the ab plane, 72° apart.", "Up to 10 eV, the mean ε₂, smoothed by 0.1 eV, has peaks of 3.2 at 5.4 eV, 4.7 at 7.1 eV, 4.9 at 7.8 eV and 3.9 at 8.9 eV.", "Sunlight (AM1.5G) offers 2.1 mA/cm² above the band gap of 2.96 eV, of which a film 500 nm thick on a mirror, with no reflection at its front, absorbs 0.0. With only the radiative loss of a perfect absorber with that gap, a film's efficiency would be 0.0%.", "The remaining notes are on the crystal's structure and ground state.", "The magnetic order is undecided, since the lowest states are too close to rank with confidence."]}, "run_times": {"this_property": ["HSE06 single point with band energies, 2 runs (12 atoms, 45 k-points, bands at 6 k-points, spin-polarised): 3.3 to 3.9 min each on 16 vCPUs (Intel Xeon).", "PBEsol+U single point, 2 runs (12 atoms, 3×3×3 k-mesh, spin-polarised): 13 s each on 4 vCPUs (Intel Xeon).", "PBEsol+U search for the lowest filling of the orbitals (12 atoms, 3×3×3 k-mesh, spin-polarised, light settings): 1.7 min on 4 vCPUs (Intel Xeon).", "r²SCAN+U single point with independent-particle optics, 2 runs (12 atoms, 252 k-points, spin-polarised): 67 s (1 k-point for the optics, 30 empty bands) and 5.2 min (48 empty bands, k·p interpolation between the k-points) on 16 vCPUs (Intel Xeon).", "Together these used 3.7 vCPU-hours."]}}